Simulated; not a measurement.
{"formula": "Pd4Cu5Si", "space_group": "P-1", "property": "relaxed structure and formation energy", "method": {"name": "r²SCAN", "program": "dft", "known_error": "On alloys and other crystals with few anions or none in our tests, it missed measured formation enthalpies by 0.05 eV per atom and volumes by 1.5% on average. Its competing phases and elements may have used any of our builds. Put on one zero, their energies agreed within 0.13 meV per atom in nine of ten, but about one magnetic run in fifty ended in another state."}, "notes": ["A learned potential took the relaxation's first steps, and DFT finished it. No distortion of lower symmetry was looked for, except any that an order of spins or orbitals brings, so the crystal may be unstable against one.", "The hull is built from a list of measured and predicted phases of these elements, in the same method. Most of those were relaxed by a learned potential and then loosely by DFT, which in a few left the potential's cell as it was.", "In our tests the cohesive energies of 22 transition metals missed by 0.4 eV per atom on average, and a compound carries its elements' errors in proportion.", "The states at the Fermi level are averaged over about 0.1 eV.", "A label such as Pd1 counts that element's sites, in the structure's order.", "The formation energy is relative to fcc Pd (ferromagnetic in r²SCAN, unlike the real metal; the moments lower that metal by about 10 meV per Pd atom), fcc Cu and diamond Si.", "Our list of phases has no other structure of this formula, so none was compared."], "values": {"formation_energy_eV_per_atom": -0.254, "energy_above_hull_meV_per_atom": 32, "cohesive_energy_eV_per_atom": 4.31, "band_gap_eV": 0.0, "states_at_fermi_level_per_eV_per_atom": 0.26, "unenhanced_sommerfeld_coefficient_mJ_per_K2_per_mol_of_atoms": 0.62, "density_g_per_cm3": 9.92, "volume_Å3_per_atom": 12.91, "magnetic_order": "none", "dimensions_of_bonding": 3, "is_polar": false, "nearest_neighbours_Å": {"Pd–Si": 2.4, "Cu–Cu": 2.51}, "neighbours": {"Pd1": "1 Si at 2.40 Å, 8 Cu at 2.57 to 2.68 Å and 3 Pd (1 at 2.81, 1 at 2.84 and 1 at 2.88 Å)", "Pd2": "2 Si at 2.41 and 2.73 Å, 7 Cu at 2.59 to 2.67 Å and 3 Pd (1 at 2.72, 1 at 2.81 and 1 at 2.84 Å)", "Cu1": "6 Cu (2 at 2.51, 2 at 2.55 and 2 at 2.57 Å), 2 Si at 2.62 Å and 4 Pd (2 at 2.67 and 2 at 2.68 Å) [cuboctahedron]", "Cu2": "4 Cu at 2.51 to 3.04 Å, 7 Pd at 2.60 to 2.64 Å and 1 Si at 2.78 Å", "Cu3": "5 Cu at 2.55 to 2.76 Å, 6 Pd at 2.57 to 2.68 Å and 1 Si at 2.84 Å [cuboctahedron]", "Si": "6 Pd (2 at 2.40, 2 at 2.41 and 2 at 2.73 Å) and 6 Cu (2 at 2.62, 2 at 2.78 and 2 at 2.84 Å) [cuboctahedron]"}, "lowest_mixture_of_other_formulas": [{"formula": "PdCu3", "space_group": "P4/mmm", "share_of_atoms": 0.667, "formation_energy_eV_per_atom": -0.102, "structure_is_from": "the Materials Project"}, {"formula": "Pd2Si", "space_group": "P-62m", "share_of_atoms": 0.2, "formation_energy_eV_per_atom": -0.683, "structure_is_from": "the Materials Project"}, {"formula": "Pd3Si", "space_group": "Pnma", "share_of_atoms": 0.133, "formation_energy_eV_per_atom": -0.608, "structure_is_from": "the Materials Project"}], "energy_above_that_mixture_meV_per_atom": 32}, "structure": {"cell": {"a": 4.382, "b": 5.248, "c": 6.042, "alpha": 75.79, "beta": 74.54, "gamma": 80.68}, "sites": [["Pd", "2i", 0.1782, 0.7809, 0.6224], ["Pd", "2i", 0.3665, 0.5968, 0.1968], ["Cu", "1a", 0, 0, 0], ["Cu", "2i", 0.2237, 0.2786, 0.6052], ["Cu", "2i", 0.4085, 0.0825, 0.2001], ["Si", "1c", 0, 0.5, 0]], "relaxed_in": "r²SCAN", "before_relaxation": {"source": "a calculated one from the Alexandria database", "space_group": "P-1", "cell": {"a": 4.45, "b": 5.315, "c": 6.091, "alpha": 75.8, "beta": 74.82, "gamma": 80.37}, "sites": [["Pd", "2i", 0.1783, 0.7802, 0.6226], ["Pd", "2i", 0.3648, 0.5973, 0.1962], ["Cu", "1a", 0, 0, 0], ["Cu", "2i", 0.2247, 0.2793, 0.6047], ["Cu", "2i", 0.4082, 0.0826, 0.2009], ["Si", "1c", 0, 0.5, 0]]}}, "notes_on_the_results": {"notes": ["The relaxed crystal is itself among the listed phases, one from Alexandria.", "No lower state came from starting with parallel spins."]}, "run_times": {"relaxation_and_ground_state": ["The learned potential PET-MAD, first guess at the structure, which DFT may not use (10 atoms): 15 s on 4 vCPUs (Intel Xeon).", "r²SCAN single point, 2 runs (10 atoms): 21 s (75 k-points, spin-polarised) and 21 s (240 k-points, light settings) on 4 vCPUs (AMD EPYC).", "r²SCAN single point, 3 runs (10 atoms): from 13 s (240 k-points, spin-polarised, light settings) to 21 s (672 k-points) on 16 vCPUs (AMD EPYC), summing to 48 s.", "r²SCAN relaxation (10 atoms, 294 k-points, 6 steps): 19 s on 16 vCPUs (AMD EPYC).", "r²SCAN single point with band energies (10 atoms, 378 k-points, bands at 898 k-points): 31 s on 16 vCPUs (AMD EPYC).", "Together these used 30 vCPU-minutes."]}}